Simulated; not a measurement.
{"formula": "Sr2Si", "space_group": "Pnma", "property": "point defect", "of": {"defect": "Si vacancy"}, "method": {"name": "DD-RSH-CAM supercell at one k-point, with the atoms held where r²SCAN left them after a search in PBEsol, and corrected for its size", "program": "VASP 6.6.1, with our DFT code for the band gap and the permittivities, and pydefect 0.10.1 for the correction", "known_error": "Seven anion vacancies' levels were 0.2 eV from measured ones on average."}, "notes": ["Charges from +4 to 0 were calculated, in a supercell of 48 atoms whose images lie 12.6 Å apart. There, at one mean-value k-point, away from Γ, VASP relaxed eleven defect structures with PBEsol, and then, with r²SCAN, the best at each charge that the defect held. A relaxation stops, often at its first step in the second functional, once it is predicted to gain under 4 meV more in the first or 8 meV in the second, and that gain is counted. One that runs out of steps may have up to 50 meV left. The size correction (after Kumagai and Oba) uses a static permittivity of 22 to 26 by axis.", "VASP then ran DD-RSH-CAM on four of the defect's structures and on the perfect cell, with the atoms held. Those are the states that were stable in r²SCAN or might become so, and the hybrid hasn't tested any other charge. The valence-band top is the perfect cell's highest level, moved by r²SCAN's step from its k-point to the true top, and the gap of 0.8 eV is DD-RSH-CAM's by our DFT code. DD-RSH-CAM's share of exact exchange falls from 100% at short range to 8% at long range, which is the inverse of the crystal's electronic permittivity, and is half way between at 0.4 Å."], "caution": "Some of these results are doubtful; see the notes after them.", "values": {"host_band_gap_eV": 0.76, "stable_charges": [2, 1, 0], "further_charges_may_be_stable": true, "transition_levels": [{"charges": "+2/+1", "above_valence_band_eV": 0.61, "below_conduction_band_eV": 0.15}, {"charges": "+1/0", "above_valence_band_eV": null, "below_conduction_band_eV": null}]}, "structure": {"cell": {"a": 8.132, "b": 5.142, "c": 9.58}, "sites": [["Sr", "4c", 0.0187, 0.25, 0.1739], ["Sr", "4c", 0.1506, 0.25, 0.5785], ["Si", "4c", 0.2532, 0.25, 0.8985]], "relaxed_in": "r²SCAN", "starting_structure": "a measured one from the Crystallography Open Database"}, "ground_state": {"method": "r²SCAN", "program": "our DFT code", "energy_above_hull_meV_per_atom": 0, "magnetic_order": "none"}, "notes_on_the_results": {"notes": ["As the Fermi level rises through the gap, the defect's charge goes from +2 to +1, then 0. (+2/+1) lies 0.61 eV above the valence-band top and 0.15 eV below the conduction-band bottom. (+1/0) isn't settled: at a charge of 0, a further electron may well be held like the one before it, but this method can't show by how much. It isn't known whether the defect can turn negative.", "Counting from the valence-band top, the study from r²SCAN's energies, in HSE06's gap of 0.8 eV, has (+2/+1) at 0.61 eV; (+1/0) not settled. That puts (+2/+1) 0.21 eV below HSE06's conduction-band bottom.", "At a charge of +2, its 9 nearest Sr (at first 3.18 to 3.83 Å away) move by up to 0.3 Å outwards and 0.1 Å inwards. At a charge of +1, with one unpaired electron and 70% of the atoms' spin on five Sr, its 9 nearest Sr (at first 3.18 to 3.83 Å away) move by up to 0.2 Å outwards and 0.1 Å inwards.", "These further numbers aren't settled. By DD-RSH-CAM's own states, at +3, +2, +1 and 0, (+1/0) lies 0.08 eV inside the conduction band. The energy of so spread an electron depends on the cell. At its one k-point, the perfect crystal's lowest empty level lies 0.53 eV above the conduction-band bottom, and the electron gains up to 0.13 eV by exchange with itself.", "The remaining notes are on the crystal's structure and ground state.", "At its size, the gap in r²SCAN is typically 20 to 40% too narrow, by our tests, and can be under half the real one."]}, "run_times": {"this_property": ["Our DFT code, r²SCAN DFPT permittivity and Born charges with their ground state (12 atoms, 108 k-points, further k-points of its own for the field's response): 41 s on 16 vCPUs (AMD EPYC).", "Our DFT code, RPA@r²SCAN dielectric matrix at one q-point with its ground state (12 atoms, 2 k-points, 1,671 empty bands, 150 eV screening cutoff): 59 s on 16 vCPUs (AMD EPYC).", "Our DFT code, DD-RSH-CAM single point (12 atoms, 54 k-points): 67 s on 32 vCPUs (AMD EPYC).", "Our DFT code, DD-RSH-CAM's screened stand-in single point with band energies (12 atoms, 54 k-points, bands at 3 k-points): 1.9 min on 32 vCPUs (AMD EPYC).", "Our DFT code, r²SCAN single point (12 atoms, 24 k-points): 4 s on 4 vCPUs (Intel Xeon 6975P-C).", "Our DFT code, HSE06 single point with band energies (12 atoms, 54 k-points, bands at 3 k-points): 86 s on 32 vCPUs (AMD EPYC).", "Our DFT code, r²SCAN single point with band energies (12 atoms, 54 k-points, bands at 4 k-points): 6 s on 4 vCPUs (AMD EPYC 9R45).", "Our DFT code, r²SCAN DFPT Γ-point phonons, permittivity and Born charges with their ground state (12 atoms, 108 k-points, further k-points of its own for the field's response): 5.6 min on 4 vCPUs (Intel Xeon 6975P-C).", "pydefect, finite-size charge corrections, 15 runs: 2 to 4 s each on 4 vCPUs (AMD EPYC), summing to 43 s.", "Its runs, timed or not, include those on the perfect crystal, and the semilocal search for the defect's structures."]}}